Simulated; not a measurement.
{"formula": "SnAs2Te4", "space_group": "R-3m", "property": "dielectric response", "method": {"name": "r²SCAN perturbation theory for the field, and r²SCAN+rVV10 finite displacements for the vibrations, at 0 K", "program": "dft", "known_error": "In our tests against measurements, in r²SCAN, electronic permittivities of main-group and closed-shell compounds were typically 4% too high (65 crystals)."}, "notes": ["The indices and the reflectance, at normal incidence, hold well below the gap and above the vibrations, and the polarisability is by Clausius and Mossotti's relation. A single permittivity is a mean over directions, and the single index and the reflectance follow from the mean electronic permittivity. The principal indices are listed lowest first, and the birefringence is their spread.", "Tensors have x along a and y in the plane of a and b, and a Born tensor is that of the atom at its site's listed position, with a row for each direction of the field. An element's sites are numbered in the structure's order.", "The listed frequencies are harmonic, at Γ and transverse, with each degenerate set given once, and a negative one is imaginary. Stability away from Γ wasn't calculated.", "The remaining notes are on the crystal's structure and ground state.", "The ground state's two gaps alone don't show whether spin–orbit coupling has inverted the bands.", "With spin–orbit coupling a gap in r²SCAN+rVV10 is usually too narrow, unless the bands are inverted, so it needn't be nearer the real one than the gap without."], "caution": "Some of these results are doubtful; see the notes after them.", "structure": {"cell": {"a": 4.167, "c": 40.628}, "sites": [["Sn", "3a", 0, 0, 0], ["As", "6c", 0, 0, 0.4265], ["Te", "6c", 0, 0, 0.1304], ["Te", "6c", 0, 0, 0.2852]], "relaxed_in": "r²SCAN+rVV10", "starting_structure": "a calculated one from the Alexandria database"}, "values": {"static_permittivity": null, "electronic_permittivity": 60.7, "ionic_permittivity": null, "refractive_index": 7.79, "principal_refractive_indices": [6.673, 8.289, 8.289], "birefringence": 1.616, "reflectance_below_the_gap": 0.597, "electronic_polarisability_Å3_per_formula_unit": 46.3, "static_permittivity_tensor": null, "electronic_permittivity_tensor": [[68.7, 0, 0], [0, 68.7, 0], [0, 0, 44.5]], "born_charges_e": [{"site": "Sn", "mean": 6.37, "tensor": [[6.56, 0, 0], [0, 6.56, 0], [0, 0, 6.01]]}, {"site": "As", "mean": 9.55, "tensor": [[12.37, 0, 0], [0, 12.37, 0], [0, 0, 3.9]]}, {"site": "Te1", "mean": -5.57, "tensor": [[-7.91, 0, 0], [0, -7.91, 0], [0, 0, -0.9]]}, {"site": "Te2", "mean": -7.16, "tensor": [[-7.75, 0, 0], [0, -7.75, 0], [0, 0, -6.0]]}], "infrared_active_frequencies_cm-1": [-47, 67, 88, 113, 116, 178], "permittivity_that_each_adds": null, "other_optical_frequencies_cm-1": [35, 55, 104, 114, 116, 188], "highest_polar_longitudinal_frequency_cm-1": 181}, "ground_state": {"method": "r²SCAN+rVV10", "program": "dft", "energy_above_hull_meV_per_atom": 30, "magnetic_order": "none"}, "notes_on_the_results": {"notes": ["The least direct gap is only 0.33 eV in r²SCAN+rVV10, whose gaps are usually too narrow, so the electronic permittivity and the figures that grow with it may be too large. In our tests r²SCAN's ε∞ was 7% above measurement in GaAs, but 29% in Cu₂O, whose band edge has d states.", "The static permittivity is too unsure to count as a result. A vibration at Γ is imaginary, at 47i cm⁻¹, so in r²SCAN+rVV10 the crystal would distort, unless zero-point motion or heat holds it. The ions' response holds only at a minimum. Moving the atoms along the vibration at 47i cm⁻¹ would lower the space group to Cm or C2, or further, depending on how its components are combined. From the electrons and the real vibrations alone, the static permittivity would be 70.4 in the plane of a and b and 69.0 along c, with a mean of 69.9. That leaves out a polar vibration that came out imaginary or at zero, so a real crystal's value may be far higher for a field along that vibration's dipole.", "The lowest optical vibration's kinetic energy is 62% As and 31% Te, and the highest one's 73% As and 27% Te.", "By site, the lowest vibration's kinetic energy is 62% As, 21% Te2 and 10% Te1.", "Spin–orbit coupling more than halves the gap in r²SCAN+rVV10, so these values, which leave it out, may be far off.", "With so narrow a gap the electronic permittivity can be far off.", "The structure's symmetry forbids piezoelectricity.", "The remaining notes are on the crystal's structure and ground state.", "In r²SCAN+rVV10, a gap as narrow as this crystal's is often half the real one, or less."]}, "run_times": {"this_property": ["r²SCAN+rVV10 finite-difference Γ-point phonons with their ground state (7 atoms, 196 k-points): 41 s on 16 vCPUs (Intel Xeon).", "r²SCAN DFPT permittivity and Born charges with their ground state (7 atoms, 196 k-points, 1,323-point k-mesh for the density and further k-points of its own for the field's response): 6.8 min on 16 vCPUs (AMD EPYC).", "Together these used 2.0 vCPU-hours."]}}